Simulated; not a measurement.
{"formula": "K2LaUS4", "space_group": "P2/m", "property": "refractive index and optical absorption", "method": {"name": "r²SCAN+rVV10 by independent particles, moved to HSE06's gap, without excitons, local fields, phonons or spin–orbit coupling", "program": "dft"}, "notes": ["The remaining notes are on the crystal's structure and ground state.", "A partly filled 5f shell has several states in r²SCAN, and a calculation can end in one that is up to 0.1 eV per atom above the lowest, with another gap and another ranking of the magnetic orders.", "The ground state's moments on uranium are the spins alone, without the orbital moments that spin–orbit coupling brings. The real moments on uranium, and their order, may be quite different, or they may vanish.", "r²SCAN puts the filled 5f levels of uranium too high and the empty ones too low, so the real gap may be much wider than r²SCAN's.", "r²SCAN+rVV10 can choose the wrong magnetic order, or give one to a crystal that really has none."], "caution": "Some of these results are doubtful; see the notes after them.", "values": {"refractive_index_at_589_nm": null, "onset_of_direct_absorption_at_1_per_μm_eV": null}, "structure": {"cell": {"a": 7.292, "b": 4.208, "c": 7.665, "beta": 108.54}, "sites": [["K", "1a", 0, 0, 0], ["K", "1e", 0.5, 0.5, 0], ["La", "1f", 0, 0.5, 0.5], ["U", "1g", 0.5, 0, 0.5], ["S", "2m", 0.2435, 0, 0.7122], ["S", "2n", 0.2704, 0.5, 0.2913]], "relaxed_in": "r²SCAN+rVV10", "starting_structure": "a calculated one from the Alexandria database"}, "ground_state": {"method": "r²SCAN+rVV10", "program": "dft", "energy_above_hull_meV_per_atom": 5, "magnetic_order": "ferromagnetic", "kind_of_order_is_decided_in_this_method": false}, "notes_on_the_results": {"notes": ["The unshifted direct gap is under 0.15 eV. The dipoles grow as one over that gap, and a shift doesn't shrink them, so the absorption near the edge can be far too high. So none of the figures in these notes is given as a value.", "Optical spectrum by independent particles, in the DFT code with r²SCAN+rVV10, without excitons, local fields, phonons or spin–orbit coupling. Every transition is moved up by 0.79 eV, which makes the least direct gap 0.87 eV, as in HSE06. That is also its band gap.", "The transition across r²SCAN+rVV10's least direct gap, at Γ, is weak: its Kane energy 2|p|²/m is 0.21 eV, as a mean over polarisations. No transition at that point up to 3.0 eV higher has a mean Kane energy of 1 eV.", "Averaged over polarisations, absorption reaches 1 per μm (10⁴ cm⁻¹) at 0.87 eV, which is at the band gap of 0.87 eV, and 10 per μm at 1.27 eV. At 589 nm (2.10 eV) it is 8.7 per μm.", "Some polarisation reaches 1 per μm at 0.87 eV, and at 1.17 eV all of them do, a spread of 0.31 eV. The first polarisation lies along b and the last perpendicular to the ab plane, 90° apart.", "Up to 8 eV, the mean ε₂, smoothed by 0.1 eV, has peaks of 4.1 at 1.3 eV and 5.7 at 5.7 eV.", "With the ions held, the mean permittivity is 6.63 in the static limit, for a long-wave index of 2.57 and a birefringence of 0.752. At 589 nm the mean refractive index is 2.00 (1.84 along a, 2.11 perpendicular to the ab plane and 2.13 along b), with a birefringence of 0.285. That photon's energy lies above the direct gap, so the index there is the real part of a complex one, and can change fast with the wavelength. The mean index doesn't rise from 656 nm to 486, where it is 2.00 and 1.92, so it has no Abbe number.", "Sunlight (AM1.5G) offers 52.1 mA/cm² above the band gap of 0.87 eV, of which a film 500 nm thick on a mirror, with no reflection at its front, absorbs 51.8. With only the radiative loss of a perfect absorber with that gap, the film's efficiency would be 27.7%.", "The shift exceeds the gap that it corrects, so the strength of the absorption near the edge is uncertain. In a magnet one shift for all transitions is crude, and those within an ion's own shell, which colour many such crystals, are missing. With uranium, spin–orbit coupling could lower the edge by anything from almost nothing to about 1.2 eV, and no value from this spectrum is corrected for that. If p, d or f levels of uranium form a band edge, spin–orbit coupling mixes them, which can brighten a weak or forbidden transition, though not one that parity forbids, and can shrink the spread between polarisations. r²SCAN+rVV10 misplaces the f levels of La and uranium, so the transitions from or to them are unreliable.", "The remaining notes are on the crystal's structure and ground state.", "The magnetic order is undecided, since the lowest states are too close to rank with confidence."], "on_the_method": {"known_error": "Our tests don't cover a spectrum that fails its checks."}}, "run_times": {"this_property": ["HSE06 single point with band energies, 3 runs (8 atoms, 45 k-points, spin-polarised): from 6.8 min (bands at 8 k-points) to 8.1 min (bands at 7 k-points) on 16 vCPUs (Intel Xeon), summing to 22 min.", "PBEsol+U single point, 2 runs (8 atoms, 12 k-points, spin-polarised): 8 to 94 s each on 4 vCPUs (Intel Xeon).", "PBEsol+U search for the lowest filling of the orbitals (8 atoms, 12 k-points, spin-polarised, light settings): 42 s on 4 vCPUs (Intel Xeon).", "r²SCAN+rVV10 single point with independent-particle optics, 2 runs (8 atoms, 448 k-points, spin-polarised): 6.6 min (1 k-point for the optics, 35 empty bands) and 16 min (65 empty bands, k·p interpolation between the k-points) on 16 vCPUs (Intel Xeon).", "Together these used 12 vCPU-hours."]}}